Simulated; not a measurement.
{"property": "adsorption energy", "adsorbate": "Si(OEt)4", "adsorbate_name": "tetraethoxysilane", "adsorbate_formula": "C8H20O4Si", "surface": "bare monoclinic ZrO₂(-111)", "series": ["Adsorption of the compounds SiX4 on bare monoclinic ZrO₂(-111), changing the ligands", "Adsorption of Si(OEt)4 on bare oxides, changing the oxide", "Adsorption of Si(OEt)4 on monoclinic ZrO₂(-111), changing how the surface is ended"], "definition": "The energy of the slab with one adsorbate, less those of the relaxed clean slab and the free adsorbate, so that a negative one means binding. It has no zero-point, thermal or spin–orbit term.", "method": "Plane-wave PAW DFT, with a dipole correction and Gaussian smearing of 0.01 eV, extrapolated to none. r²SCAN+rVV10 relaxed the slabs at a cutoff of 570 eV with the Γ point. rev-vdW-DF2, RPBE-D3, HSE06-D3 and ωB97M-V are self-consistent single points on those structures, at 510 eV (570 for ωB97M-V). D3 is the dftd3 library's, with zero damping for RPBE and Becke–Johnson damping for HSE06. The free adsorbate is in a box, at Γ, relaxed from a conformer that the learned potential OrbMol chose. The DFT code's cutoffs are the middle of a smooth edge, and its single points have its search for lower electronic states. The slab's runs have no spin, and that with the adsorbate was tested for a magnetic state.", "slab": "The slab was cut from the bulk crystal, with 3 trilayers, of which the lowest is held. Its back is bare and relaxed. Its cell has 72 O and 36 Zr, and one adsorbate on one side, which is 0.75 per nm².", "search": "The learned potential PET-MAD with D3 and another learned potential proposed poses from 240 starts and 48 further moves. DFT took a few steps in 10 trials, and went on to relax 3. The search was for the whole molecule, and didn't look for its reactions, whose products may lie much lower. Starts were put in contact, so a barrier may lie between the gas and a structure here.", "known_errors": "Against 25 measured energies of small molecules on bare MgO, TiO₂ and ZnO, r²SCAN+rVV10 passed our check. It missed them by 0.12 eV on average (20% of their mean), always binding too strongly, and changes between like cases by 0.08 eV (23%). The other methods' errors in the energies were 9% in rev-vdW-DF2, 17% in RPBE-D3, 24% in HSE06-D3 and 19% in ωB97M-V. None of those adsorbates had Si, so this case counts as unchecked. In 76 adsorptions of molecules on silicon and, less often, its oxide and nitride, mostly weak ones, the mean differences from our values corrected to CCSD(T) were 8% (0.05 eV) for r²SCAN+rVV10, 10% for rev-vdW-DF2, 12% for ωB97M-V, 15% for RPBE-D3 and 17% for HSE06-D3. In 70 random cases, two searches that were at least as thorough as this one differed by over 0.05 eV in five (by up to 1.2 eV, or about 50%), and in a sixth only one of them found a minimum with the molecule whole. So a lower structure is missed in a few per cent or more. In 25 cases, 1.3 to 2 times the area moved the energy by 0.02 eV on average (1%), and 0.19 at most. In 27 cases on nine crystalline faces, a slab half as thick again moved it by 0.01 eV on average (1%) and 0.08 at most, but on rutile TiO₂(110) the thickness moved it by up to 0.3 eV (12%).", "adsorption_energy_eV": {"r²SCAN+rVV10": -3.19, "rev-vdW-DF2": -2.74, "RPBE-D3": -2.48, "HSE06-D3": -3.46, "ωB97M-V": -3.42}, "agreement": "The 5 functionals agree on the sign. They span 0.98 eV, or 31% of r²SCAN+rVV10's value.", "log10_of_the_desorption_rate_per_s": {"about": "Only an estimate, which takes the binding energy for the barrier. Its prefactor of 1e16 per second is assumed, and could be off by two or three powers of ten. Each 0.1 eV of error in the energy is about another, and r²SCAN+rVV10 mostly binds too strongly, so the true rate is probably higher, and may lie outside the range. A reaction may come first.", "150 °C": {"r²SCAN+rVV10": -22, "range_over_the_functionals": [-25, -14]}, "300 °C": {"r²SCAN+rVV10": -12, "range_over_the_functionals": [-14, -6]}}, "in_r²SCAN+rVV10": {"geometry": {"about": "A bond here is a distance within 0.4 Å of the sum of two covalent radii, or 0.3 Å with H.", "binding": "3 of its O are each bonded to 1 Zr of the surface; its Si is bonded to 1 O of the surface.", "bonds_to_the_surface": {"adsorbate O (which had bonds to 1 C and 1 Si) to surface Zr (which had bonds to 6 O)": {"ang": [2.26, 2.27, 2.31], "bond_index_ICOBI": [0.35, 0.36, 0.32]}, "adsorbate Si (which had bonds to 4 O) to surface O (which had bonds to 3 Zr)": {"ang": [1.74], "bond_index_ICOBI": [0.57]}}, "height_of_its_lowest_O_over_the_outermost_O_ang": 0.9, "its_most_changed_bonds_free_and_adsorbed_ang": {"Si–O": [[1.625, 1.743], [1.625, 1.74], [1.625, 1.705], [1.625, 1.68]], "C–O": [[1.427, 1.447], [1.427, 1.446], [1.427, 1.444], [1.427, 1.418]]}, "largest_move_in_the_slab_but_for_H_ang": {"O": 0.21}, "shortest_distance_to_its_periodic_images_ang": 4.65}, "parts_of_the_energy_eV": {"straining_the_slab": 0.54, "straining_the_adsorbate": 2.73, "between_its_periodic_images_without_the_slab": -0.01, "joining_the_two_in_those_shapes": -6.45}, "rVV10's_term_within_the_whole_eV": -0.9, "bader_charges_e": {"net_on_the_adsorbate's_atoms": 0.1, "at_its_closest_bonds_before_and_after": {"adsorbate O (which had bonds to 1 C and 1 Si)": [-1.42, -1.39], "surface Zr (which had bonds to 6 O)": [2.65, 2.68], "adsorbate Si (which had bonds to 4 O)": [3.32, 3.32], "surface O (which had bonds to 3 Zr)": [-1.36, -1.5]}}, "dipole_of_the_free_adsorbate_debye": 0.01, "shift_of_the_vacuum_level_on_adsorption_eV": -0.99, "other_relaxed_structures": [{"binding": "3 of its O are each bonded to 1 Zr of the surface; its Si is bonded to 1 O of the surface.", "closest_bonds": ["adsorbate O (which had bonds to 1 C and 1 Si) to surface Zr (which had bonds to 6 O), 2.22 Å", "adsorbate O (which had bonds to 1 C and 1 Si) to surface Zr (which had bonds to 6 O), 2.29 Å"], "energy_from_the_same_zero_eV": -3.12}, {"binding": "It is split into C6H15O3Si (bonded to the surface's O and Zr) and C2H5O (bonded to the surface's Zr). Within the adsorbate 1 Si–O bond opened.", "energy_from_the_same_zero_eV": -2.94}], "structure": {"about": "In Å, from the slab's nearest atom, with z along the outward normal.", "cell_ang": [[11.97, 0.0, 0.0], [-4.981, 11.115, 0.0], [0.0, 0.0, 33.0]], "adsorbate": ["Si -0.32 -0.01 1.71", "C 1.44 3.36 2.92", "C 0.12 2.67 2.65", "O 0.28 1.63 1.67", "H 1.84 3.82 2.02", "H 2.19 2.65 3.28", "H 1.30 4.14 3.67", "H -0.60 3.38 2.24", "H -0.29 2.23 3.55", "C -3.41 1.49 2.74", "C -3.08 0.09 2.29", "O -1.98 0.08 1.35", "H -4.32 1.48 3.34", "H -2.60 1.91 3.34", "H -3.56 2.17 1.89", "H -2.80 -0.55 3.13", "H -3.91 -0.38 1.77", "C 1.65 -3.20 2.91", "C 0.27 -2.66 2.64", "O 0.32 -1.63 1.62", "H 2.05 -3.71 2.03", "H 2.34 -2.40 3.20", "H 1.61 -3.93 3.72", "H -0.39 -3.44 2.25", "H -0.19 -2.24 3.53", "C 0.05 0.43 5.67", "C 0.59 0.05 4.31", "O -0.49 -0.03 3.38", "H -0.68 -0.31 6.01", "H 0.86 0.48 6.40", "H -0.44 1.41 5.64", "H 1.34 0.78 3.97", "H 1.11 -0.91 4.37"], "nearest_atoms_of_the_slab": ["O 0.00 0.00 0.00", "Zr 1.15 1.99 -0.39", "Zr -2.04 0.42 -0.90", "Zr 0.52 -2.15 -0.62", "O -0.72 -3.73 -0.02", "O -0.03 3.89 -0.04", "O -3.99 -0.14 -0.69", "O 1.74 -3.88 -0.49", "O 2.41 3.62 -0.50", "O -3.17 2.21 -0.70", "O -3.69 -2.65 0.44", "O 2.73 1.07 0.45", "O -3.00 4.68 0.45", "Zr -5.24 -1.82 -0.48", "O -6.37 0.09 0.01", "Zr -5.20 1.63 -0.75", "O 2.54 -1.52 -0.64", "Zr 1.16 5.41 -0.74", "O -1.51 -1.59 -1.42", "O -5.78 3.71 -0.07", "Zr 3.66 -3.30 -1.00", "O -0.77 1.96 -1.62", "Zr 0.43 -5.58 -0.46", "Zr -1.91 3.88 -1.00", "O 3.22 5.93 -0.64"]}}, "orbital_levels_from_the_vacuum_eV": {"about": "A thin slab's edges differ from a thick crystal's, and may be those of either face. An empty level within 1.2 eV of the vacuum is left out.", "r²SCAN+rVV10": {"clean_slab_over_the_whole_zone": {"highest_filled": -6.85, "lowest_empty": -2.74}, "free_adsorbate": {"highest_filled": -6.66}, "with_the_adsorbate_on_the_mesh": {"highest_filled": -5.89, "lowest_empty": -1.74, "shares_of_those_on_the_adsorbate": [0.0, 0.01]}}, "HSE06": {"clean_slab_over_the_whole_zone": {"highest_filled": -7.54, "lowest_empty": -2.34}, "free_adsorbate": {"highest_filled": -7.52}, "with_the_adsorbate_on_the_mesh": {"highest_filled": -6.59, "lowest_empty": -1.35, "shares_of_those_on_the_adsorbate": [0.0, 0.01]}}}, "runs_below": "They are those on the slab with its adsorbate, and any that ran out of memory. The references' had like inputs, and are left out with their warnings. The first steps were stopped after six on purpose, which the DFT code can call a failure.", "run_times": ["run in the DFT code that needed more memory, 4 runs: 47 to 249 s each on 8 vCPUs (AMD EPYC).", "relaxations with a learned potential, and not DFT (141 atoms): 54 s on one shared H100.", "search for poses with the learned potential PET-MAD-S 1.6.0 and D3 (141 atoms): 2,590 s on 16 vCPUs (AMD EPYC).", "r²SCAN+rVV10 first steps from several poses in the DFT code, 3 runs (141 atoms): 215 to 636 s each on 8 vCPUs (AMD EPYC).", "r²SCAN+rVV10 relaxation, 3 runs (141 atoms): 270 to 521 s each on 8 vCPUs (AMD EPYC).", "r²SCAN+rVV10 single point, 3 runs (141 atoms): 169 to 287 s each on 16 vCPUs (AMD EPYC).", "rev-vdW-DF2 and RPBE single points (141 atoms): 62 s on 8 vCPUs (AMD EPYC).", "HSE06 single point (141 atoms): 24 s on one H200.", "ωB97M-V single point (141 atoms): 36 s on one H200."]}